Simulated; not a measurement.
{"formula": "Mg6Ge2Si", "space_group": "Immm", "property": "effective masses", "method": {"name": "r²SCAN without spin–orbit coupling or phonons, as the bare bands' conductivity masses, averaged over each edge's carriers at 300 K", "program": "The DFT code and BoltzTraP2 26.3.1", "known_error": "In our tests against HSE06 with spin–orbit coupling, r²SCAN's mean masses were 8% off for the electrons of 12 semiconductors and 13% off for the holes of nine, which were mostly too light."}, "notes": ["A carrier's mass is the harmonic mean over directions.", "The distance to the next band is the least at one k-point, among the states within 0.1 eV of the edge.", "Coordinates of k are in the reciprocal axes of the conventional cell."], "caution": "The crystal's structure or ground state is in some doubt; see the notes after the results.", "values": {"electron_mass_mₑ": 0.27, "electron_masses_by_direction_mₑ": {"along b": 0.27, "along c": 0.27, "along a": 0.28}, "electron_density_of_states_mass_mₑ": 0.58, "effective_density_of_conduction_states_at_300_K_per_cm3": 1.1e+19, "conduction_bottom_at": "zone-boundary point k = (0.5, 0, 0.5)", "distance_to_the_next_conduction_band_eV": 0.43, "hole_mass_mₑ": 0.36, "hole_masses_by_direction_mₑ": {"along a": 0.36, "along b": 0.36, "along c": 0.37}, "hole_density_of_states_mass_mₑ": 1.8, "effective_density_of_valence_states_at_300_K_per_cm3": 6.1e+19, "valence_top_at": "Γ", "distance_to_the_next_valence_band_eV": 0.0}, "structure": {"cell": {"a": 4.495, "b": 6.357, "c": 13.485}, "sites": [["Mg", "4g", 0, 0.2509, 0], ["Mg", "8l", 0, 0.2495, 0.3338], ["Ge", "4i", 0, 0, 0.1667], ["Si", "2c", 0.5, 0.5, 0]], "relaxed_in": "r²SCAN", "starting_structure": "a calculated one from the Materials Project"}, "ground_state": {"method": "r²SCAN", "program": "dft", "energy_above_hull_meV_per_atom": 0, "magnetic_order": "none"}, "notes_on_the_results": {"notes": ["Three bands meet at the valence top.", "The remaining notes are on the crystal's structure and ground state.", "In r²SCAN, a gap as narrow as this crystal's is often half the real one, or less."]}, "run_times": {"this_property": ["r²SCAN single point with band energies, 2 runs (9 atoms, 135 k-points): 9 s (bands at 1 k-point) and 11 s (bands at 50 k-points) on 4 vCPUs (AMD EPYC).", "r²SCAN single point with band energies, 5 runs (9 atoms, 135 k-points): from 9 s (bands at 265 k-points) to 11 s (bands at 320 k-points) on 16 vCPUs (AMD EPYC), summing to 48 s.", "BoltzTraP2, band interpolation and Boltzmann transport (9 atoms, 5 bands, 790 irreducible k-points): 23 s on 4 vCPUs (Intel Xeon).", "Together these used 16 vCPU-minutes."]}}